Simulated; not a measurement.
{"formula": "AuGa4Se7", "space_group": "Pmn2_1", "property": "orbital make-up of the electronic states", "method": {"name": "r²SCAN+rVV10, with Löwdin's projections of the states", "program": "our DFT code", "known_error": "In our tests on 61 crystals, our DFT code and VASP agreed within 0.05 eV on a centre and 1 point on a share nine times in ten, but another choice of orbitals often changes a share by 10 to 60% of itself, and typically moves a centre by 0.1 eV, or by 0.3 for an early metal's d and 0.7 for a metal's p."}, "notes": ["Our DFT code projects the states on free atoms' orbitals, made orthogonal by Löwdin's method, and our own script averages over energy, so counts and shares are approximate.", "A shell's centre is the mean energy of the middle 80% of its filled states, over all its element's atoms, and its marks are the means around their 10% and 90% points. Its count includes its share of the bonds, so a formally empty shell has one too.", "Energies are from the Fermi level, and states are counted down to −12 eV, or −17 for Ga 4s, Ga 4p and Se 4p. A shell may have gaps between its marks, so its centre is a mean and needn't be a level. Weight in a distant band can pull a mark far out, and the centre too.", "Densities of states are of both spins, and are converged to about 5%, except beside narrow peaks and in dips. Those at the Fermi level are averaged over about 0.1 eV, so beside a steep edge they take in its tail.", "The rest of the states lies in shells that aren't named, such as most elements' outer s, or in no orbital, as between the atoms. Most metals' empty p shells aren't projected on, so their neighbours' counts and shares take in part of that weight.", "These states are calculated without spin–orbit coupling, which would split Au 5d and Se 4p."], "structure": {"cell": {"a": 14.745, "b": 6.881, "c": 6.462}, "sites": [["Au", "2a", 0, 0.1532, 0], ["Ga", "4b", 0.1293, 0.6719, 0.1209], ["Ga", "4b", 0.2421, 0.8303, 0.6005], ["Se", "2a", 0, 0.8004, 0.9383], ["Se", "4b", 0.1115, 0.6592, 0.4833], ["Se", "4b", 0.1378, 0.3574, 0.9482], ["Se", "4b", 0.2361, 0.1649, 0.4781]], "relaxed_in": "r²SCAN+rVV10", "starting_structure": "a calculated one from the Alexandria database"}, "values": {"filled_shells": {"Au 5d": {"electrons_per_atom": 9.6, "centre_eV": -3.19, "lower_mark_eV": -4.7, "upper_mark_eV": -1.2}, "Ga 4s": {"electrons_per_atom": 1.0, "centre_eV": -7.25, "lower_mark_eV": -13.6, "upper_mark_eV": -3.9}, "Ga 4p": {"electrons_per_atom": 1.7, "centre_eV": null, "lower_mark_eV": null, "upper_mark_eV": -1.5}, "Se 4p": {"electrons_per_atom": 4.4, "centre_eV": -2.67, "lower_mark_eV": -5.9, "upper_mark_eV": -0.6}}, "states_at_the_fermi_level_per_eV_per_atom": 0.37, "mean_states_per_eV_per_atom_in_ranges_from_the_fermi_level": {"−1.5 to 0 eV": 0.64, "−0.3 to 0 eV": 0.33, "0 to 0.3 eV": 0.28, "0 to 1.5 eV": 0.056}, "shares_at_the_fermi_level_percent": {"Se 4p": 83, "Au 5d": 11, "Ga 4p": 2, "Ga 4s": 1, "the rest": 4}, "states_at_the_fermi_level_per_eV_per_atom_of_its_element": {"Au 5d": 0.47, "Ga 4s": 0.007, "Ga 4p": 0.026, "Se 4p": 0.52}}, "ground_state": {"method": "r²SCAN+rVV10", "program": "our DFT code", "energy_above_hull_meV_per_atom": 126, "magnetic_order": "none"}, "notes_on_the_results": {"notes": ["Part of Ga 4p lies far down, among the s bands, which pull its lower mark down to −13.2 eV, and can pull its centre too, which comes out at −5.66 eV, so neither is given as a value.", "Within 1.5 eV of the Fermi level the density of states, per eV and atom and averaged over about 0.1 eV, is highest (0.93) at −0.55 eV. Within 1.5 eV of the Fermi level it is lowest (0.000) at +1.05 eV.", "The remaining notes are on the crystal's structure and ground state.", "The ground state's Fermi level lies about 0.3 eV below a gap of about 1.5 eV, with 2 holes between them for every 24 atoms."]}, "run_times": {"this_property": ["Our DFT code, r²SCAN+rVV10 single point with density of states (24 atoms, 90 k-points, 500-point k-mesh for the density of states): 7.3 min on 16 vCPUs (Intel Xeon)."]}}